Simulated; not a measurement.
{"formula": "Ca2Ru2O7", "space_group": "Ima2", "property": "Mössbauer parameters", "of": {"nucleus": "99Ru"}, "method": {"name": "r²SCAN", "program": "dft", "known_error": "In our tests its isomer shifts missed 11 measured ones by 0.06 mm/s on average, of a range of 1.9."}, "notes": ["The parameters are for atoms at rest. Velocities are for the γ ray of 89.4 keV. The coupling is eQVzz, for the excited level's tabulated quadrupole moment Q of +231 mb (Stone, IAEA, INDC(NDS)-0833, 2021). A site's number counts its element's sites in the structure's order.", "The hyperfine field rests on the calculated magnetic order, leaves out its orbital and dipolar parts, which can be as large, and isn't given as a value. In our tests on two oxides, with parallel spins, it was 0.9 and 2.9 times the measured one.", "The isomer shift is against Ru metal, from the density at the nucleus by a straight line that is fitted to the measured shifts of 11 sites. Four of those are complex ions, which we calculated in salts of our own choice. We haven't compared this nucleus's calculated couplings with measured ones.", "The gradients are those of the magnetic state, whose order, uneven filling of the orbitals or slight distortion can give a site a gradient or an asymmetry that the structure's symmetry forbids.", "The gradient at Ru depends on how its open d shell is filled, which spin–orbit coupling, left out here, can change. In our tests on four salts of Fe with nearly degenerate d orbitals, the splittings were mostly 1.6 to 3 times too large.", "The remaining notes are on the crystal's structure and ground state.", "r²SCAN can choose the wrong magnetic order, or give one to a crystal that really has none."], "caution": "The crystal's structure or ground state is in some doubt; see the notes after the results.", "structure": {"cell": {"a": 10.087, "b": 7.385, "c": 7.158}, "sites": [["Ca", "4a", 0, 0, 0], ["Ca", "4b", 0.25, 0.2316, 0.2523], ["Ru", "4a", 0, 0, 0.5037], ["Ru", "4b", 0.25, 0.7497, 0.7536], ["O", "4b", 0.25, 0.6631, 0.5013], ["O", "8c", 0.0949, 0.229, 0.5], ["O", "8c", 0.1173, 0.57, 0.2031], ["O", "8c", 0.1186, 0.5609, 0.7931]], "relaxed_in": "r²SCAN", "starting_structure": "a guess, made by putting other elements into another crystal's structure, and relaxing or resizing it with learned potentials"}, "values": {"sites": {"Ru1": {"isomer_shift_mm_per_s": 0.06, "quadrupole_coupling_mm_per_s": -0.62, "Vzz_1e21_V_per_m2": -7.99, "asymmetry": 0.51, "Vzz_axis": "towards a neighbouring O", "contact_hyperfine_field_T": null}, "Ru2": {"isomer_shift_mm_per_s": 0.1, "quadrupole_coupling_mm_per_s": 0.12, "Vzz_1e21_V_per_m2": 1.55, "asymmetry": 0.39, "Vzz_axis": "along c", "contact_hyperfine_field_T": null}}, "mean_isomer_shift_mm_per_s": 0.08}, "ground_state": {"method": "r²SCAN", "program": "dft", "energy_above_hull_meV_per_atom": 0, "magnetic_order": "antiferromagnetic"}, "notes_on_the_results": {"notes": ["At Ru1 the calculation gives a contact hyperfine field of size 46.2 T.", "At Ru2 the calculation gives a contact hyperfine field of size 45.1 T.", "By Löwdin's projections, Ru1's d orbitals hold 5.92 electrons, and dxy + dx²−y² − (dxz + dyz)/2 − dz² is −0.06, with z along the axis of Vzz; Ru2's d orbitals hold 5.95 electrons, and dxy + dx²−y² − (dxz + dyz)/2 − dz² is +0.05, with z along the axis of Vzz. These counts move charge from anions to cations, so they compare only between sites with like neighbours, and to about 0.03 electron. A positive imbalance makes Vzz more positive, but uneven p orbitals, which aren't counted, often outweigh it.", "The remaining notes are on the crystal's structure and ground state.", "The crystal's relaxation began in space group Imma with 22 atoms in the primitive cell, and didn't keep that symmetry.", "Without a U, the gap in r²SCAN of a compound with moments on an open d shell can be several times too narrow.", "The ground state leaves out spin–orbit coupling, which is strong on Ru, and can change or remove the moments, and with them the order and any gap."]}, "run_times": {"this_property": ["r²SCAN single point with electric field gradients (44 atoms, 72 k-points, spin-polarised): 81 s on 16 vCPUs (AMD EPYC).", "r²SCAN single point (44 atoms, 72 k-points, spin-polarised): 1.8 min on 16 vCPUs (AMD EPYC).", "Together these used 50 vCPU-minutes."]}}